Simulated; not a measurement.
{"material": "amorphous Fe₈₄B₁₀Ni₆", "nominal_atomic_percent": {"B": 10.0, "Fe": 84.0, "Ni": 6.0}, "how_its_cells_were_made": "The learned potential PET-OMat-S 1.0 cooled 4 melts of about 100 atoms (starting temperature 2400 to 2600 K) at 66 to 73 K/ps, with its pressure corrected to DFT's, to 45% of their starting temperature, and then to 300 K in a few ps. VASP, in r²SCAN at one k-point, with collinear spin from a ferromagnetic start, then relaxed each glass's atoms and volume at 0 K. So fast a quench leaves more disorder than a real glass has, and the composition may really crystallise or unmix.", "cell": "Number 3 of 4. One cell's values scatter about the glass's.", "atoms_in_the_cell": {"B": 10, "Fe": 84, "Ni": 6}, "structure": {"method": "A learned potential's quench, relaxed in r²SCAN by VASP.", "cubic_cell_side_angstrom": 10.417, "positions_angstrom": {"B": [[4.38, 1.95, 7.84], [0.82, 2.8, 1.19], [2.08, 8.83, 6.22], [0.38, 5.68, 8.09], [7.27, 7.94, 5.82], [8.66, 8.18, 1.92], [5.85, 4.23, 6.4], [9.72, 2.88, 6.42], [2.75, 8.02, 9.28], [1.38, 6.7, 2.73]], "Fe": [[0.76, 7.22, 6.74], [10.19, 6.31, 1.23], [3.01, 2.43, 1.43], [5.23, 2.4, 0.03], [8.24, 9.69, 5.06], [9.75, 9.43, 7.12], [1.58, 0.39, 5.98], [3.2, 9.39, 4.55], [1.06, 4.39, 10.18], [5.9, 7.4, 7.39], [8.53, 10.21, 0.83], [4.03, 8.57, 0.71], [6.72, 8.32, 1.0], [9.45, 1.75, 2.55], [4.32, 6.74, 9.5], [5.29, 1.83, 2.88], [9.59, 9.84, 3.09], [8.48, 7.33, 7.71], [3.49, 4.74, 0.66], [2.19, 7.16, 4.77], [4.81, 8.99, 8.88], [7.41, 7.86, 3.65], [4.66, 5.28, 7.7], [8.63, 5.57, 3.87], [3.43, 1.63, 4.55], [8.77, 3.24, 8.29], [9.59, 4.08, 1.82], [2.26, 5.9, 8.79], [2.14, 5.14, 6.47], [0.57, 7.62, 9.17], [2.42, 1.84, 7.51], [3.62, 0.16, 2.24], [6.79, 6.79, 9.57], [0.17, 8.66, 1.12], [8.83, 7.84, 10.24], [5.47, 10.36, 4.52], [4.35, 5.76, 5.37], [5.21, 6.44, 1.23], [3.9, 3.36, 6.3], [10.16, 10.15, 9.5], [6.21, 3.04, 8.14], [3.31, 4.02, 3.77], [5.63, 3.66, 4.46], [1.3, 2.91, 5.62], [9.22, 5.44, 9.5], [1.62, 4.76, 2.05], [5.56, 4.72, 9.87], [5.99, 5.94, 3.4], [7.05, 10.15, 2.69], [5.78, 0.67, 8.41], [4.96, 8.49, 2.89], [5.72, 0.04, 0.51], [0.73, 5.24, 4.29], [3.59, 0.79, 9.47], [1.9, 9.65, 8.14], [7.43, 9.34, 8.99], [4.01, 10.31, 6.72], [3.31, 3.53, 8.98], [7.26, 1.88, 1.46], [3.49, 6.43, 2.9], [7.72, 6.0, 1.47], [9.58, 5.1, 6.46], [6.57, 9.63, 6.75], [3.34, 7.52, 7.17], [7.52, 3.72, 3.01], [5.19, 7.96, 5.18], [7.65, 1.4, 9.54], [8.07, 1.17, 7.05], [6.93, 5.92, 5.63], [0.75, 0.64, 1.34], [7.72, 3.45, 5.9], [5.44, 4.05, 1.88], [2.06, 9.61, 0.05], [7.62, 3.84, 0.06], [7.53, 1.54, 4.27], [1.2, 2.78, 3.2], [2.17, 6.92, 0.68], [2.05, 8.7, 2.55], [1.38, 0.5, 3.62], [5.73, 1.77, 6.08], [7.31, 5.12, 7.88], [9.59, 2.26, 0.02], [9.84, 1.1, 5.15], [0.03, 1.35, 7.7]], "Ni": [[9.15, 7.34, 5.45], [0.73, 3.68, 7.97], [10.07, 7.5, 3.3], [0.48, 9.01, 4.95], [9.56, 3.41, 4.39], [1.44, 1.86, 9.76]]}}, "density": {"method": "The volume that VASP's r²SCAN gave after the learned potential's quench.", "known_error": "Against 31 measured amorphous metals it was 3% high on average, and its root-mean-square error in a change was 9%.", "g_per_cm3": 7.57}}